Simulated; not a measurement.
{"material": "amorphous SiO₂/largely crystalline HfO₂ with an oxide layer of 50% Ca and 50% Sc", "family": "dipole layers between amorphous silica and largely crystalline hafnia", "design": {"dopant": "Sc", "codopant": "Ca", "share": 50}, "added_cations_1e14_per_cm2": {"Ca": 3.63, "Sc": 3.63}, "method": "Learned potentials made this structure. NEP89 quenched the two films, and PET-MAD relaxed them, and then, with every mass set to 25 u, melted the middle of the stack at 5000 K, held it at 3200 K for 4.5 ps, cooled it to 1400 K in 9 ps and then to 100 K, and relaxed it. r²SCAN at 500 eV (PAW, Γ point, dipole correction) then relaxed it for up to 12 steps, towards 0.12 eV/Å. Atoms tagged 0 stayed where the potentials put them, and those tagged 2 moved as one body. The undoped stacks' and crystalline oxides' values were calculated beforehand in the DFT code, with the same PAW files. A threshold shift is the vacuum step of a blank, which is the same stack with a layer of HfO₂, less this stack's.", "check_against_measurements": "This method missed its check: for six elements, differences between mean shifts were 0.32 V off, where 0.25 was allowed and predicting no change gives 0.44. That supports a large change's direction, and not its size. The other quantities are unchecked. No measured shift was compared for Ca. Measured with Sc alone, in other stacks: −0.05 V for a whole film of its oxide, with fixed charge taken out (Adachi et al., ECS Transactions 11(4), 157, 2007).", "limits": "There is no silicon channel, gate metal or fixed charge, and the layer was put at the interface by hand. The potentials have no explicit long-range electrostatics. PET-MAD's energies favour large dipoles more than r²SCAN's do, so it probably exaggerates differences between layers. The slab's free faces can set its gap. The melt's height is fixed by an assumed volume for each oxide, which the added thickness mostly repeats.", "note": "This is one small glass. Its step scatters from glass to glass by 0.6 to 1.2 V, depending on the layer, so only the mean of many is a prediction. A state's shares are as the DFT code divides it among the atoms, and another division would give other shares.", "zero_of_the_shifts": "The blank only adds HfO₂ to HfO₂, which should shift nothing, yet its vacuum step lies 0.26 ± 0.05 V from that of the stack with no layer, for an unknown cause. So the zero of these shifts is unsure by about that much, and those from the blank were mostly more negative than the measured ones.", "threshold_shift_of_all_cells_V": {"mean": -0.496, "standard_error": 0.076, "cells": 128, "mean_from_the_stack_with_no_layer": -0.231}, "r2SCAN": {"vacuum_step_hafnia_less_silica_eV": -1.025, "slab_gap_eV": 4.602, "highest_filled_state_shares": {"O": 0.95, "Si": 0.0, "Hf": 0.04, "Sc": 0.0, "Ca": 0.0}, "lowest_empty_state_shares": {"O": 0.4, "Si": 0.0, "Hf": 0.57, "Sc": 0.02, "Ca": 0.0}, "threshold_shift_V": -0.266, "largest_force_left_eV_per_angstrom": 0.317, "dopants": {"Ca": {"effective_coordination_number": 5.13, "oxygen_bond_angstrom": 2.332, "share_of_its_oxygens_on_Si": 0.55, "share_of_its_oxygens_on_Hf": 0.5}, "Sc": {"effective_coordination_number": 4.31, "oxygen_bond_angstrom": 2.021, "share_of_its_oxygens_on_Si": 0.53, "share_of_its_oxygens_on_Hf": 0.4}}, "Si_O_Si_bridges": 43, "oxygens_on_one_Si": 11, "O_O_bonds": 0}, "structure_from_the_learned_potentials": {"cell_angstrom": [10.5, 10.5, 29.0], "elements": "O Si O Si O O O Si Si Si Si O O O O O O O Si O O O O O O O O Si Si O O O Si Si Si Si O O O O O Si O Si Si O O Si O O O Si Si Si O O Si O O O O O O O O O O Si Si O O Si O O O Hf Hf O O O O Hf Hf O O Hf O O O Hf Hf O Hf O O O O O O Hf Hf Hf O Hf Hf O O O O O O O O O Hf Hf Hf O O O O Hf Hf O O O Hf O O Hf O Hf Hf O Hf O O O O Hf O O O O O O O O O O Sc Sc Ca O O Ca Sc Sc Ca O O Ca", "tags": "000111001000100001110011001000101100001100001110000111111100111110111110122111221122221221111121112222111211111111122221222222111121212122122222111111111111111111", "positions_angstrom": [[5.39, 8.342, 6.05], [2.246, 3.444, 6.134], [2.34, 6.485, 8.118], [2.182, 9.544, 11.634], [9.223, 5.24, 10.957], [7.264, 3.774, 16.035], [1.194, 2.421, 5.416], [0.856, 8.887, 6.632], [7.881, 4.555, 10.285], [4.861, 2.137, 6.748], [2.404, 6.354, 6.489], [0.125, 1.775, 7.742], [9.374, 9.366, 10.819], [1.341, 10.381, 6.195], [5.27, 7.155, 8.366], [6.27, 3.005, 6.76], [5.158, 4.375, 8.609], [3.622, 3.06, 10.575], [2.561, 1.958, 11.12], [6.963, 1.141, 15.328], [3.773, 2.955, 5.842], [7.704, 4.504, 8.644], [5.503, 6.452, 12.94], [3.056, 5.018, 13.623], [3.962, 6.274, 6.12], [1.108, 8.76, 8.23], [2.168, 8.361, 10.445], [6.443, 4.4, 7.613], [5.823, 9.786, 6.664], [7.312, 9.922, 6.075], [7.711, 7.559, 12.444], [1.628, 7.661, 5.894], [5.931, 0.843, 14.06], [7.232, 1.673, 11.251], [0.986, 2.712, 8.722], [5.941, 8.342, 9.221], [6.418, 5.698, 6.621], [5.719, 9.681, 8.292], [3.082, 0.423, 11.32], [9.333, 9.632, 13.722], [4.353, 1.982, 8.3], [0.433, 1.247, 6.238], [5.031, 0.62, 6.19], [8.786, 10.09, 6.628], [9.671, 10.199, 12.203], [5.55, 7.989, 10.811], [2.798, 8.886, 12.969], [1.553, 7.498, 9.132], [9.752, 8.802, 6.365], [9.444, 0.815, 5.776], [1.853, 4.984, 5.799], [1.86, 4.392, 12.77], [0.199, 5.21, 10.318], [6.471, 6.845, 11.71], [0.794, 10.25, 12.111], [1.909, 2.732, 12.448], [8.007, 2.348, 15.804], [6.052, 2.395, 10.265], [0.121, 3.906, 9.369], [8.699, 10.322, 8.243], [7.561, 8.288, 9.334], [6.71, 5.53, 10.807], [6.442, 1.613, 12.711], [0.304, 6.633, 9.608], [1.442, 1.809, 9.964], [2.088, 3.343, 7.733], [1.447, 5.06, 11.331], [8.277, 9.716, 9.687], [4.818, 2.99, 9.475], [8.082, 3.14, 11.103], [8.921, 1.129, 12.045], [5.295, 6.881, 6.764], [1.855, 0.639, 16.059], [7.728, 0.52, 23.58], [7.399, 9.27, 21.766], [4.599, 5.814, 19.42], [7.197, 0.456, 18.27], [3.447, 7.522, 19.681], [10.168, 0.524, 23.529], [4.871, 9.276, 21.57], [6.018, 0.495, 19.945], [9.788, 5.773, 19.411], [1.037, 4.02, 22.055], [2.476, 4.018, 23.581], [4.918, 7.524, 23.528], [8.873, 5.77, 23.155], [8.715, 3.851, 19.382], [7.727, 4.02, 23.584], [2.15, 2.27, 21.767], [9.939, 2.25, 19.495], [7.309, 7.614, 17.932], [2.208, 3.9, 16.15], [7.14, 4.182, 18.101], [3.375, 2.155, 17.746], [2.477, 0.519, 23.581], [9.289, 2.254, 14.864], [3.16, 9.218, 17.821], [0.772, 0.492, 19.934], [7.4, 2.271, 21.768], [3.622, 5.769, 23.156], [3.623, 9.268, 23.155], [6.287, 4.021, 22.056], [8.559, 1.762, 17.266], [2.006, 4.029, 18.233], [9.841, 9.286, 19.412], [2.149, 9.27, 21.767], [6.13, 2.26, 18.065], [6.006, 7.486, 19.787], [8.378, 5.812, 17.906], [0.722, 3.998, 19.946], [0.784, 2.239, 18.031], [6.007, 4.123, 19.87], [5.852, 5.773, 17.74], [3.499, 3.957, 19.625], [4.661, 2.249, 19.46], [1.036, 0.52, 22.056], [8.873, 2.27, 23.157], [10.168, 4.025, 23.525], [10.122, 2.277, 21.571], [0.71, 7.541, 19.825], [7.728, 7.52, 23.58], [1.037, 7.52, 22.053], [8.873, 9.27, 23.156], [2.477, 7.518, 23.579], [10.121, 9.279, 21.569], [10.121, 5.778, 21.57], [4.59, 9.204, 19.43], [8.71, 7.602, 19.53], [8.711, 0.579, 19.633], [1.954, 7.449, 18.135], [2.15, 5.768, 21.766], [2.03, 0.476, 18.245], [6.287, 7.52, 22.055], [3.515, 0.504, 19.662], [6.286, 0.519, 22.054], [5.955, 9.332, 17.926], [7.4, 5.769, 21.769], [10.168, 7.525, 23.526], [3.166, 5.78, 17.914], [3.622, 2.269, 23.157], [4.872, 2.275, 21.572], [4.917, 4.024, 23.528], [4.918, 0.521, 23.527], [4.871, 5.778, 21.571], [8.49, 9.387, 17.702], [0.627, 9.431, 17.867], [7.255, 0.27, 10.384], [4.46, 1.275, 14.566], [7.341, 7.525, 15.83], [6.042, 9.717, 13.786], [4.627, 8.214, 13.271], [1.827, 5.572, 15.188], [5.71, 5.955, 15.303], [4.355, 7.655, 15.032], [0.589, 4.657, 13.766], [9.623, 3.113, 12.898], [3.088, 2.132, 15.748], [7.711, 8.526, 14.147], [10.069, 0.275, 15.963], [1.642, 7.335, 16.099], [0.666, 5.648, 17.984], [2.781, 9.116, 15.447]]}, "structure_after_r2SCAN": {"cell_angstrom": [10.5, 10.5, 29.0], "elements": "O Si O Si O O O Si Si Si Si O O O O O O O Si O O O O O O O O Si Si O O O Si Si Si Si O O O O O Si O Si Si O O Si O O O Si Si Si O O Si O O O O O O O O O O Si Si O O Si O O O Hf Hf O O O O Hf Hf O O Hf O O O Hf Hf O Hf O O O O O O Hf Hf Hf O Hf Hf O O O O O O O O O Hf Hf Hf O O O O Hf Hf O O O Hf O O Hf O Hf Hf O Hf O O O O Hf O O O O O O O O O O Sc Sc Ca O O Ca Sc Sc Ca O O Ca", "tags": "000111001000100001110011001000101100001100001110000111111100111110111110122111221122221221111121112222111211111111122221222222111121212122122222111111111111111111", "positions_angstrom": [[5.39, 8.342, 6.05], [2.246, 3.444, 6.134], [2.34, 6.485, 8.118], [2.18, 9.552, 11.527], [9.276, 5.192, 10.976], [6.641, 3.672, 15.492], [1.194, 2.421, 5.416], [0.856, 8.887, 6.632], [7.904, 4.56, 10.28], [4.861, 2.137, 6.748], [2.404, 6.354, 6.489], [0.125, 1.775, 7.742], [9.414, 9.329, 10.741], [1.341, 10.381, 6.195], [5.27, 7.155, 8.366], [6.27, 3.005, 6.76], [5.158, 4.375, 8.609], [3.686, 3.022, 10.601], [2.597, 1.926, 11.086], [6.684, 0.953, 15.188], [3.773, 2.955, 5.842], [7.704, 4.504, 8.644], [5.354, 6.394, 12.738], [3.232, 4.738, 13.511], [3.962, 6.274, 6.12], [1.108, 8.76, 8.23], [2.205, 8.353, 10.39], [6.443, 4.4, 7.613], [5.823, 9.786, 6.664], [7.312, 9.922, 6.075], [7.641, 7.532, 12.344], [1.628, 7.661, 5.894], [5.688, 0.675, 13.852], [7.253, 1.631, 11.208], [0.986, 2.712, 8.722], [5.941, 8.342, 9.221], [6.418, 5.698, 6.621], [5.719, 9.681, 8.292], [3.107, 0.391, 11.236], [9.207, 9.629, 13.575], [4.353, 1.982, 8.3], [0.433, 1.247, 6.238], [5.031, 0.62, 6.19], [8.786, 10.09, 6.628], [9.661, 10.198, 12.1], [5.501, 8.027, 10.768], [2.781, 8.854, 12.829], [1.553, 7.498, 9.132], [9.752, 8.802, 6.365], [9.444, 0.815, 5.776], [1.853, 4.984, 5.799], [1.962, 4.337, 12.647], [0.259, 5.2, 10.317], [6.392, 6.86, 11.607], [0.794, 10.236, 12.059], [1.913, 2.647, 12.424], [7.553, 2.358, 15.454], [6.11, 2.328, 10.164], [0.121, 3.906, 9.369], [8.699, 10.322, 8.243], [7.56, 8.249, 9.306], [6.733, 5.56, 10.731], [6.39, 1.472, 12.621], [0.306, 6.642, 9.635], [1.474, 1.805, 9.938], [2.088, 3.343, 7.733], [1.625, 4.985, 11.164], [8.274, 9.675, 9.657], [4.852, 2.975, 9.466], [8.011, 3.172, 11.15], [8.955, 1.155, 11.907], [5.295, 6.881, 6.764], [1.321, 0.53, 15.488], [6.985, 0.361, 22.976], [6.657, 9.111, 21.163], [3.89, 5.654, 18.794], [6.505, 0.327, 17.618], [2.74, 7.345, 19.077], [9.426, 0.366, 22.926], [4.128, 9.118, 20.967], [5.314, 0.327, 19.301], [9.101, 5.633, 18.849], [0.294, 3.861, 21.452], [1.734, 3.86, 22.978], [4.175, 7.366, 22.925], [8.131, 5.611, 22.552], [8.003, 3.784, 19.032], [6.985, 3.861, 22.981], [1.408, 2.111, 21.164], [9.213, 2.13, 18.883], [6.593, 7.414, 17.376], [1.713, 3.705, 15.628], [6.52, 3.971, 17.659], [2.723, 1.944, 17.215], [1.735, 0.36, 22.978], [8.886, 2.298, 14.614], [2.51, 9.103, 17.279], [0.042, 0.373, 19.336], [6.657, 2.113, 21.165], [2.879, 5.611, 22.553], [2.88, 9.11, 22.552], [5.544, 3.863, 21.453], [7.931, 2.034, 17.039], [1.297, 3.861, 17.61], [9.131, 9.171, 18.803], [1.407, 9.111, 21.164], [5.416, 2.12, 17.462], [5.285, 7.327, 19.191], [7.72, 5.614, 17.351], [0.014, 3.807, 19.336], [0.1, 2.063, 17.409], [5.277, 3.938, 19.302], [5.214, 5.561, 17.205], [2.791, 3.843, 18.975], [3.966, 2.096, 18.87], [0.294, 0.361, 21.453], [8.131, 2.112, 22.554], [9.426, 3.867, 22.922], [9.38, 2.118, 20.968], [-0.026, 7.421, 19.262], [6.986, 7.361, 22.978], [0.295, 7.362, 21.45], [8.13, 9.111, 22.552], [1.735, 7.36, 22.976], [9.379, 9.12, 20.966], [9.378, 5.62, 20.967], [3.915, 9.055, 18.838], [7.997, 7.49, 18.898], [7.986, 0.414, 19.016], [1.229, 7.347, 17.607], [1.407, 5.61, 21.164], [1.394, 0.355, 17.719], [5.544, 7.361, 21.452], [2.812, 0.346, 19.161], [5.544, 0.361, 21.452], [5.299, 9.168, 17.325], [6.658, 5.61, 21.166], [9.426, 7.366, 22.923], [2.496, 5.675, 17.18], [2.88, 2.11, 22.554], [4.13, 2.117, 20.97], [4.175, 3.865, 22.925], [4.176, 0.363, 22.924], [4.128, 5.62, 20.968], [7.845, 9.298, 16.999], [-0.015, 9.296, 17.305], [7.251, 0.19, 10.391], [4.21, 1.143, 14.254], [6.673, 7.256, 15.335], [5.839, 9.549, 13.675], [4.449, 8.018, 13.357], [1.969, 5.683, 15.036], [5.233, 5.426, 14.784], [3.604, 7.146, 14.833], [0.665, 4.787, 13.486], [9.64, 3.229, 12.805], [2.598, 1.994, 15.176], [7.577, 8.422, 14.045], [9.586, 0.267, 15.558], [0.941, 7.278, 15.598], [0.023, 5.517, 17.466], [2.107, 8.989, 14.985]]}, "run_times": ["melt and quench of 2 cells with the learned potential PET-MAD, 64 runs (162 atoms): 2,606 to 8,072 s each on 4 vCPUs (AMD EPYC, Intel Xeon).", "r²SCAN relaxation, 128 runs (162 atoms): 84 to 991 s each on 16 vCPUs (AMD EPYC, Intel Xeon).", "HSE06 single point, 4 runs (162 atoms): 425 to 813 s each on 16 vCPUs (AMD EPYC, Intel Xeon)."]}